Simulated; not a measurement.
{"material": "amorphous Be₀.₉Mg₀.₁O₁ on 4H-SiC", "family": "amorphous insulators on GaN and silicon carbide", "design": {"channel": "4H-SiC", "host": "Be", "guest": "Mg", "share": 0.1, "nitrogen": 0}, "what": "one cell of amorphous Be₀.₉Mg₀.₁O₁", "formula": "Be68Mg7O75", "method": "Quenched from the melt with the learned potential PET-MAD, which also gave the vibrations, and relaxed with its cell in r²SCAN (our DFT code). The gap with vibrations is from one snapshot, so its difference from the gap at rest is noisy. A gap is at Γ. It passes over one filled level for every 20 anions, and up to as many empty ones that are spread over fewer than ten atoms. The optical permittivity is from r²SCAN in VASP.", "check_against_measurements": {"summary": "Barriers for holes were compared with 18 photoemission values from three groups, mostly of simple oxides on GaN. A change of insulator within one group's values was 0.63 eV off, against 1.03 eV for predicting no change, but among the metal oxides alone it was hardly better than predicting no change. Barriers for electrons failed the same check (1.6 eV off, no better than no change), and oxynitrides, the interface's own dipole and the other properties are unchecked.", "properties": {"barrier for holes": {"bar": "missed, with an error in a change of 0.63 eV, where 0.5 was allowed and predicting no change gives 1.03", "least_change_taken_as_resolved": "0.65 eV"}}, "failed": {"barrier for electrons": "an error in a change of 1.63 eV, against a bar of 0.50 and 1.60 for predicting no change"}}, "known_limit": "Against 12 measured cases on GaN and SiC, ten of this method's conduction edges were within about 0.8 eV, as often high as low. MgO's was about 3 eV too low, and that of an oxide of Al and Ti 1.5 eV too high. So a change in the barrier for electrons between insulators was no better than predicting none.", "caveats": ["By our own rule, a cell is partly crystallised if its cations' strongest Bragg peak is over half a perfect crystal's. Glassy ones have 0.15 to 0.4 of it, and some lie between.", "The hybrid's gaps of these glasses can miss those of real films by about 2 eV either way. Silica's is 9.9 eV against a measured 8.9 (Afanas'ev and Stesmans, 2000), and MgO's barriers on GaN are 2.3 eV for holes and 0.1 for electrons, against a measured 1.2 and 2.8 (Supardan and colleagues, 2019)."], "quench_ps": 14.7, "partly_crystallised": false, "density_g_cm3": 2.393, "optical_permittivity_zz": 2.62, "gap_ev": {"r2scan": 5.102, "hse06": 6.23, "dielectric_dependent_pbe0": 8.268, "dielectric_dependent_pbe0_with_vibrations": 7.775}, "cations": {"Be": {"anions_around": 3.559, "median_bond_angstrom": 1.595}, "Mg": {"anions_around": 4.857, "median_bond_angstrom": 2.042}}, "largest_force_left_ev_angstrom": 0.03, "structure_from_learned_potential": {"lattice_angstrom": [[11.127, 0.0, 0.0], [0.0, 11.127, 0.0], [0.0, 0.0, 11.127]], "sites_fractional": [["O", 0.2647, 0.1718, 0.346], ["O", 0.9643, 0.4948, 0.327], ["O", 0.4785, 0.7093, 0.7527], ["O", 0.5688, 0.7736, 0.371], ["Be", 0.3051, 0.8769, 0.5147], ["Be", 0.6002, 0.0234, 0.8451], ["O", 0.8218, 0.067, 0.3319], ["Be", 0.2482, 0.2971, 0.3944], ["O", 0.7669, 0.6326, 0.7889], ["Be", 0.0816, 0.6958, 0.8114], ["O", 0.1267, 0.188, 0.1331], ["O", 0.961, 0.6442, 0.9024], ["Be", 0.1385, 0.5473, 0.6372], ["O", 0.6314, 0.8696, 0.1503], ["O", 0.941, 0.6803, 0.1578], ["O", 0.4368, 0.5559, 0.3659], ["O", 0.1776, 0.8778, 0.5539], ["O", 0.4164, 0.805, 0.5649], ["Be", 0.5703, 0.2684, 0.3174], ["Be", 0.3118, 0.9132, 0.2578], ["O", 0.1819, 0.4292, 0.7266], ["Mg", 0.0747, 0.0064, 0.0617], ["Be", 0.1097, 0.4961, 0.3636], ["Be", 0.5338, 0.4241, 0.9075], ["O", 0.1949, 0.9882, 0.2182], ["O", 0.5484, 0.5179, 0.0142], ["Be", 0.4957, 0.8631, 0.4553], ["O", 0.289, 0.776, 0.2547], ["O", 0.8032, 0.2847, 0.9415], ["O", 0.6274, 0.609, 0.2218], ["O", 0.74, 0.4265, 0.1364], ["O", 0.9373, 0.9986, 0.9335], ["O", 0.0607, 0.5122, 0.085], ["Mg", 0.2443, 0.5043, 0.1678], ["Be", 0.4327, 0.2891, 0.5418], ["O", 0.1355, 0.2165, 0.7061], ["O", 0.4234, 0.1348, 0.5151], ["Be", 0.6251, 0.5019, 0.1286], ["Be", 0.0569, 0.8855, 0.4705], ["Be", 0.667, 0.8591, 0.0001], ["Mg", 0.7599, 0.7071, 0.152], ["Be", 0.0418, 0.9779, 0.8395], ["O", 0.8561, 0.4412, 0.7611], ["O", 0.4961, 0.3461, 0.227], ["Mg", 0.748, 0.751, 0.4663], ["Be", 0.2758, 0.531, 0.7844], ["Be", 0.8411, 0.7192, 0.8831], ["O", 0.7919, 0.8251, 0.3054], ["Be", 0.0786, 0.9505, 0.2882], ["Be", 0.2966, 0.7848, 0.1137], ["Be", 0.5326, 0.0753, 0.4463], ["Be", 0.8116, 0.1556, 0.6268], ["O", 0.6683, 0.7979, 0.6221], ["Be", 0.3802, 0.6968, 0.6563], ["Be", 0.6072, 0.2855, 0.7285], ["Be", 0.9675, 0.7953, 0.2351], ["Be", 0.8986, 0.3238, 0.8473], ["O", 0.8694, 0.6329, 0.5087], ["Be", 0.3435, 0.3547, 0.9377], ["O", 0.102, 0.8374, 0.7977], ["O", 0.7051, 0.9768, 0.926], ["Be", 0.2334, 0.1257, 0.2147], ["Mg", 0.2967, 0.5153, 0.4754], ["O", 0.0395, 0.0083, 0.4063], ["O", 0.4758, 0.2707, 0.6731], ["O", 0.8931, 0.2207, 0.7374], ["Be", 0.5327, 0.6457, 0.3157], ["O", 0.1963, 0.6269, 0.855], ["Be", 0.2255, 0.1328, 0.8164], ["Be", 0.2352, 0.2382, 0.0494], ["O", 0.3469, 0.1542, 0.1146], ["O", 0.165, 0.0269, 0.9006], ["O", 0.6244, 0.1659, 0.8173], ["Be", 0.523, 0.1841, 0.9104], ["O", 0.218, 0.4101, 0.3276], ["O", 0.0647, 0.8051, 0.3405], ["Be", 0.6545, 0.9524, 0.621], ["Be", 0.6643, 0.3167, 0.4869], ["Be", 0.0883, 0.8902, 0.664], ["Be", 0.8313, 0.9083, 0.9151], ["Be", 0.8879, 0.9326, 0.674], ["Be", 0.5303, 0.8141, 0.6746], ["Be", 0.9932, 0.6233, 0.0349], ["O", 0.6199, 0.414, 0.7977], ["O", 0.2895, 0.5963, 0.6398], ["O", 0.8425, 0.8365, 0.784], ["Be", 0.8103, 0.3396, 0.0606], ["Be", 0.4004, 0.0397, 0.0549], ["Be", 0.8521, 0.9509, 0.2714], ["Be", 0.7261, 0.4957, 0.788], ["Be", 0.7166, 0.1471, 0.3382], ["O", 0.0261, 0.3525, 0.9025], ["Be", 0.4538, 0.7858, 0.8649], ["Be", 0.5087, 0.8514, 0.0907], ["O", 0.3915, 0.9138, 0.1244], ["O", 0.9618, 0.8392, 0.5779], ["Mg", 0.8451, 0.3806, 0.2731], ["Be", 0.3318, 0.0835, 0.4221], ["O", 0.1878, 0.8073, 0.02], ["O", 0.9375, 0.3203, 0.127], ["O", 0.9649, 0.9309, 0.1907], ["O", 0.3779, 0.4799, 0.8761], ["O", 0.7211, 0.2879, 0.361], ["O", 0.4799, 0.298, 0.9706], ["O", 0.0106, 0.012, 0.704], ["Be", 0.9512, 0.2811, 0.468], ["O", 0.335, 0.0818, 0.742], ["Be", 0.4206, 0.293, 0.1138], ["Be", 0.0087, 0.1517, 0.6703], ["Be", 0.847, 0.3502, 0.6501], ["Be", 0.9577, 0.6996, 0.5875], ["Be", 0.4074, 0.9849, 0.8107], ["O", 0.1433, 0.6033, 0.2714], ["O", 0.3315, 0.642, 0.0582], ["O", 0.2428, 0.2556, 0.9005], ["Be", 0.9454, 0.1062, 0.4032], ["O", 0.7884, 0.7837, 0.9943], ["Be", 0.2107, 0.8841, 0.8913], ["O", 0.9111, 0.3931, 0.5318], ["O", 0.1083, 0.5295, 0.5008], ["O", 0.4744, 0.0541, 0.9358], ["Be", 0.1722, 0.7296, 0.2994], ["O", 0.2998, 0.3675, 0.0785], ["O", 0.5787, 0.1291, 0.3294], ["O", 0.3623, 0.9468, 0.3976], ["Mg", 0.7999, 0.126, 0.8775], ["O", 0.7746, 0.0207, 0.649], ["O", 0.2924, 0.333, 0.5284], ["Be", 0.919, 0.568, 0.7779], ["Be", 0.0187, 0.3896, 0.0329], ["O", 0.5887, 0.9642, 0.4958], ["O", 0.3442, 0.8686, 0.8535], ["Be", 0.4194, 0.1459, 0.6598], ["O", 0.542, 0.9487, 0.735], ["Be", 0.2092, 0.3204, 0.6425], ["O", 0.0233, 0.6269, 0.6926], ["O", 0.5405, 0.7985, 0.9695], ["Be", 0.2312, 0.6842, 0.9696], ["Be", 0.946, 0.5184, 0.4725], ["Be", 0.6513, 0.8452, 0.2812], ["Be", 0.4226, 0.5621, 0.987], ["Be", 0.0229, 0.2452, 0.2056], ["Be", 0.7458, 0.7536, 0.7248], ["O", 0.9841, 0.2421, 0.3393], ["O", 0.5288, 0.3463, 0.4479], ["O", 0.9283, 0.1628, 0.5366], ["Be", 0.4803, 0.4307, 0.3375], ["Be", 0.015, 0.5703, 0.2178], ["O", 0.7153, 0.2786, 0.6106], ["Be", 0.1346, 0.3238, 0.8222]]}, "structure_after_r2scan": {"lattice_angstrom": [[11.089, -0.111, 0.037], [-0.111, 11.267, 0.066], [0.037, 0.066, 11.014]], "sites_fractional": [["O", 0.2607, 0.1727, 0.3468], ["O", 0.9645, 0.4976, 0.3263], ["O", 0.4741, 0.7116, 0.756], ["O", 0.5666, 0.7686, 0.3719], ["Be", 0.3052, 0.8798, 0.5138], ["Be", 0.5992, 0.0235, 0.8453], ["O", 0.8216, 0.0666, 0.3297], ["Be", 0.2446, 0.2966, 0.3938], ["O", 0.7663, 0.6313, 0.7888], ["Be", 0.0831, 0.6961, 0.8107], ["O", 0.124, 0.1875, 0.1329], ["O", 0.96, 0.6457, 0.9028], ["Be", 0.1382, 0.5474, 0.6368], ["O", 0.63, 0.874, 0.1525], ["O", 0.9465, 0.6832, 0.1579], ["O", 0.4366, 0.5497, 0.3617], ["O", 0.1773, 0.8807, 0.5551], ["O", 0.4139, 0.8058, 0.5646], ["Be", 0.5709, 0.2657, 0.3153], ["Be", 0.3118, 0.9159, 0.2568], ["O", 0.1815, 0.4281, 0.7252], ["Mg", 0.0683, 0.0182, 0.0627], ["Be", 0.1093, 0.4959, 0.3634], ["Be", 0.536, 0.4224, 0.9058], ["O", 0.1946, 0.9893, 0.2171], ["O", 0.5505, 0.5166, 0.0109], ["Be", 0.4991, 0.8576, 0.4565], ["O", 0.2922, 0.7786, 0.2577], ["O", 0.8037, 0.2826, 0.9458], ["O", 0.6287, 0.6088, 0.2206], ["O", 0.7458, 0.4346, 0.133], ["O", 0.9349, 0.9997, 0.9338], ["O", 0.065, 0.5181, 0.0835], ["Mg", 0.2476, 0.5032, 0.1689], ["Be", 0.4346, 0.2881, 0.5407], ["O", 0.1353, 0.2164, 0.7066], ["O", 0.424, 0.1348, 0.5131], ["Be", 0.6294, 0.5057, 0.1249], ["Be", 0.0565, 0.8861, 0.4714], ["Be", 0.666, 0.8586, 0.0031], ["Mg", 0.7652, 0.7073, 0.1562], ["Be", 0.0409, 0.9769, 0.8412], ["O", 0.857, 0.4411, 0.7619], ["O", 0.4968, 0.3432, 0.2257], ["Mg", 0.7484, 0.747, 0.4683], ["Be", 0.2751, 0.5301, 0.7835], ["Be", 0.8406, 0.7195, 0.8846], ["O", 0.7899, 0.8248, 0.3083], ["Be", 0.0787, 0.9512, 0.2883], ["Be", 0.2961, 0.7821, 0.1155], ["Be", 0.5271, 0.0688, 0.4399], ["Be", 0.8115, 0.1546, 0.6278], ["O", 0.6659, 0.7982, 0.6229], ["Be", 0.3783, 0.6973, 0.6567], ["Be", 0.6083, 0.2837, 0.7271], ["Be", 0.9757, 0.7969, 0.2316], ["Be", 0.899, 0.3238, 0.8494], ["O", 0.8694, 0.6304, 0.5097], ["Be", 0.3435, 0.3547, 0.9361], ["O", 0.1001, 0.8369, 0.8001], ["O", 0.7036, 0.9761, 0.9263], ["Be", 0.2318, 0.1258, 0.2151], ["Mg", 0.2973, 0.5132, 0.4746], ["O", 0.0357, 0.0068, 0.406], ["O", 0.4754, 0.2682, 0.6738], ["O", 0.893, 0.2205, 0.74], ["Be", 0.5319, 0.643, 0.3136], ["O", 0.1974, 0.6269, 0.853], ["Be", 0.2252, 0.1318, 0.817], ["Be", 0.2343, 0.2387, 0.0491], ["O", 0.3451, 0.1552, 0.1141], ["O", 0.1644, 0.0245, 0.9042], ["O", 0.626, 0.1654, 0.8177], ["Be", 0.5219, 0.1843, 0.9087], ["O", 0.2117, 0.4075, 0.3262], ["O", 0.0676, 0.8056, 0.3408], ["Be", 0.6542, 0.9525, 0.619], ["Be", 0.667, 0.3136, 0.4854], ["Be", 0.088, 0.8912, 0.6658], ["Be", 0.8287, 0.9088, 0.9139], ["Be", 0.8866, 0.9327, 0.6735], ["Be", 0.5278, 0.8162, 0.6769], ["Be", 0.9988, 0.6286, 0.0346], ["O", 0.6208, 0.4123, 0.7942], ["O", 0.2893, 0.5959, 0.6374], ["O", 0.8397, 0.8363, 0.7845], ["Be", 0.8134, 0.344, 0.0613], ["Be", 0.3969, 0.042, 0.0548], ["Be", 0.8528, 0.9494, 0.2749], ["Be", 0.7275, 0.4948, 0.7869], ["Be", 0.7163, 0.1448, 0.3341], ["O", 0.0274, 0.3547, 0.9031], ["Be", 0.4503, 0.7883, 0.8679], ["Be", 0.5072, 0.8578, 0.0922], ["O", 0.3899, 0.9179, 0.1239], ["O", 0.9597, 0.8378, 0.5784], ["Mg", 0.8463, 0.3834, 0.2733], ["Be", 0.3284, 0.0858, 0.4225], ["O", 0.1871, 0.7973, 0.0224], ["O", 0.9407, 0.3264, 0.1287], ["O", 0.9652, 0.9305, 0.1909], ["O", 0.3771, 0.4793, 0.8738], ["O", 0.7229, 0.2842, 0.3581], ["O", 0.4796, 0.2978, 0.9675], ["O", 0.0109, 0.0113, 0.7043], ["Be", 0.952, 0.2809, 0.4688], ["O", 0.3326, 0.0802, 0.7413], ["Be", 0.4201, 0.2929, 0.1132], ["Be", 0.0087, 0.1512, 0.6719], ["Be", 0.8469, 0.3486, 0.6514], ["Be", 0.9575, 0.6994, 0.5874], ["Be", 0.4045, 0.9853, 0.8112], ["O", 0.1484, 0.6044, 0.273], ["O", 0.3353, 0.6391, 0.058], ["O", 0.2423, 0.2545, 0.8999], ["Be", 0.9456, 0.1067, 0.4035], ["O", 0.7871, 0.784, 0.9962], ["Be", 0.2084, 0.8811, 0.8958], ["O", 0.91, 0.3915, 0.5304], ["O", 0.1072, 0.5285, 0.501], ["O", 0.4718, 0.0555, 0.9349], ["Be", 0.1751, 0.7297, 0.3037], ["O", 0.2995, 0.3667, 0.0783], ["O", 0.5775, 0.1281, 0.3248], ["O", 0.361, 0.9525, 0.3962], ["Mg", 0.7992, 0.1263, 0.8817], ["O", 0.7747, 0.02, 0.648], ["O", 0.2941, 0.3323, 0.527], ["Be", 0.9199, 0.5682, 0.7789], ["Be", 0.0223, 0.3963, 0.0327], ["O", 0.5886, 0.9624, 0.4919], ["O", 0.3417, 0.8692, 0.8552], ["Be", 0.4183, 0.1448, 0.6581], ["O", 0.5407, 0.9493, 0.7345], ["Be", 0.2097, 0.3207, 0.6418], ["O", 0.0248, 0.6276, 0.6918], ["O", 0.5379, 0.8012, 0.9719], ["Be", 0.2334, 0.679, 0.9704], ["Be", 0.9469, 0.518, 0.4734], ["Be", 0.6505, 0.8435, 0.283], ["Be", 0.425, 0.5612, 0.9838], ["Be", 0.024, 0.2491, 0.2063], ["Be", 0.7421, 0.7527, 0.7269], ["O", 0.9858, 0.2423, 0.3404], ["O", 0.533, 0.3454, 0.4469], ["O", 0.9298, 0.163, 0.5382], ["Be", 0.4836, 0.4274, 0.3357], ["Be", 0.0193, 0.5737, 0.2177], ["O", 0.7163, 0.2757, 0.6107], ["Be", 0.1348, 0.3224, 0.822]]}, "run_times": ["r²SCAN and HSE06 on the channel's crystal in our DFT code (8 atoms): 8 s on 16 vCPUs (Intel Xeon).", "melt, quench and vibrations of the glass with PET-MAD, 6 runs (150 atoms): 2,165 to 2,335 s each on 4 vCPUs (Intel Xeon).", "r²SCAN relaxation of the glass in our DFT code, 6 runs (150 atoms): 106 to 310 s each on 16 vCPUs (AMD EPYC, Intel Xeon).", "levels of the glass in our DFT code, once with HSE06 and twice with dielectric-dependent PBE0, 6 runs (150 atoms): 158 to 509 s each on 16 vCPUs (AMD EPYC, Intel Xeon).", "melt and quench of the insulator on the channel with PET-MAD, 10 runs (320 atoms): 1,686 to 2,667 s each on 16 vCPUs (AMD EPYC).", "r²SCAN relaxation of the stack in our DFT code, 10 runs (416 atoms): 156 to 467 s each on 16 vCPUs (AMD EPYC, Intel Xeon)."]}